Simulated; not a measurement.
{"formula": "BaBiBSe4", "space_group": "P2_1/m", "property": "refractive index and optical absorption", "method": {"name": "r²SCAN+rVV10 by independent particles, moved to HSE06's gap, without excitons, local fields, phonons or spin–orbit coupling", "program": "dft", "known_error": "In our tests on 54 crystals with direct gaps over 1.2 eV, it missed the refractive index measured below the gap by 3% on average, while Abbe numbers were about a quarter too high, and absorption near the edge was often only half the measured."}, "notes": ["Local fields, which are strong in a molecule or a molecular ion, would lower the index most along its bonds, and can halve the birefringence. If p, d or f levels of Bi form a band edge, spin–orbit coupling mixes them, which can brighten a weak or forbidden transition, though not one that parity forbids, and can shrink the spread between polarisations.", "The onsets share the error of HSE06's gap. In our tests on 56 compounds of Tl, Pb or Bi, HSE06 without spin–orbit coupling missed the measured gap by 0.5 eV on average, and was usually too wide.", "Coordinates of k are in the reciprocal axes of the conventional cell.", "The remaining notes are on the crystal's structure and ground state.", "Without spin–orbit coupling, the gap in r²SCAN+rVV10 of a compound of Pb, Bi or Po can be far wider than the real one, as it is in PbTe and Bi₂Te₃.", "With spin–orbit coupling a gap in r²SCAN+rVV10 is usually too narrow, so it needn't be nearer the real one than the gap without."], "caution": "Some of these results are doubtful; see the notes after them.", "values": {"refractive_index_at_long_wavelengths": 2.97, "electronic_permittivity": 8.85, "refractive_index_at_589_nm": 3.51, "refractive_index_at_589_nm_by_polarisation": {"nearly perpendicular to the ab plane": 3.32, "at 6° from a": 3.54, "along b": 3.67}, "birefringence_at_long_wavelengths": 0.072, "birefringence_at_589_nm": 0.342, "abbe_number": null, "onset_of_direct_absorption_at_1_per_μm_eV": 2.2, "onset_above_band_gap_eV": 0.39, "onset_of_direct_absorption_at_10_per_μm_eV": 2.46, "direct_absorption_at_589_nm_per_μm": 0.53, "efficiency_of_an_ideal_solar_cell_0.5_μm_thick_by_direct_absorption_percent": 17.2}, "structure": {"cell": {"a": 6.606, "b": 6.713, "c": 8.621, "beta": 108.46}, "sites": [["Ba", "2e", 0.2136, 0.25, 0.4286], ["Bi", "2e", 0.2605, 0.25, 0.9582], ["B", "2e", 0.707, 0.25, 0.8086], ["Se", "2e", 0.8906, 0.25, 0.0549], ["Se", "2e", 0.8985, 0.25, 0.6555], ["Se", "4f", 0.4911, 0.5062, 0.2372]], "relaxed_in": "r²SCAN+rVV10", "starting_structure": "a calculated one from the Alexandria database"}, "ground_state": {"method": "r²SCAN+rVV10", "program": "dft", "energy_above_hull_meV_per_atom": 42, "magnetic_order": "none"}, "notes_on_the_results": {"notes": ["Every transition is moved up by 0.37 eV, which makes the least direct gap 1.89 eV, as in HSE06. The band gap in HSE06 is 1.81 eV, and without phonons nothing is absorbed between the two.", "The transition across r²SCAN+rVV10's least direct gap, at the zone-boundary point k = (0.5, 0, −0.5), is weak: its Kane energy 2|p|²/m is 0.48 eV, as a mean over polarisations. The first transition at that point whose mean Kane energy is 1 eV or more lies 1.40 eV higher.", "Direct absorption that is under 1 per μm, but can still matter in a thick piece, begins at the least direct gap of 1.89 eV.", "Some polarisation reaches 1 per μm at 1.97 eV, and at 2.49 eV all of them do, a spread of 0.52 eV. The first polarisation lies along b and the last nearly perpendicular to the ab plane, 90° apart.", "Up to 9 eV, the mean ε₂, smoothed by 0.1 eV, has a peak of 12 at 3.9 eV.", "Light of 589 nm lies above the direct gap, so the index there is the real part of a complex one, which we haven't tested and which can change fast with the wavelength. The mean index rises by 0.6388 from 656 to 486 nm, for an Abbe number of 3.9, which doesn't count, since the crystal absorbs at or near those wavelengths.", "Sunlight (AM1.5G) offers 19.4 mA/cm² above the band gap of 1.81 eV, of which a film 500 nm thick on a mirror, with no reflection at its front, absorbs 12.5 by direct transitions. With only the radiative loss of a perfect absorber with that gap, a film's efficiency would be 17.2%.", "Spin–orbit coupling, which is left out, narrows the least direct gap by 0.31 eV, and may move the onsets by as much. The absorption at 589 nm could then be much stronger. A solar cell's efficiency could be far from this one."]}, "run_times": {"this_property": ["HSE06 single point with band energies (14 atoms, 54 k-points, bands at 11 k-points): 33 s on 32 vCPUs (AMD EPYC).", "r²SCAN+rVV10 single point with independent-particle optics (14 atoms, 54 k-points, 168 bands, k·p interpolation between the k-points): 1.8 min on 4 vCPUs (AMD EPYC).", "r²SCAN+rVV10 single point with independent-particle optics (14 atoms, 54 k-points, 1 k-point for the optics, 35 empty bands): 48 s on 4 vCPUs (AMD EPYC).", "Together these used 28 vCPU-minutes."]}}